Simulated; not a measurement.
{"material": "amorphous In₈₇Ge₁₃ oxide", "nominal_atomic_percent": {"Ge": 5.07, "In": 33.92, "O": 61.01}, "how_its_cells_were_made": "The learned potential PET-MAD-S 1.6 cooled 6 melts of about 100 atoms (starting temperature 3000 to 3500 K) at 67 to 230 K/ps, with its pressure corrected to DFT's, to 45% of their starting temperature, and then to 300 K in a few ps. VASP, in r²SCAN+rVV10 without spin, then relaxed each glass's atoms and volume at 0 K. Springs kept the hot anions from pairing. So fast a quench leaves more disorder than a real glass has, and the composition may really crystallise or unmix.", "cell": "Number 4 of 6. One cell's values scatter about the glass's.", "atoms_in_the_cell": {"Ge": 5, "In": 34, "O": 61}, "structure": {"method": "A learned potential's quench, last relaxed in r²SCAN+rVV10 by our DFT code.", "cubic_cell_side_angstrom": 11.054, "positions_angstrom": {"Ge": [[0.97, 6.95, 2.12], [7.49, 5.2, 4.37], [1.53, 3.27, 10.19], [10.99, 8.01, 5.64], [7.36, 8.79, 0.5]], "In": [[0.94, 8.71, 10.38], [3.32, 6.25, 10.38], [6.77, 5.31, 1.11], [5.08, 3.29, 5.0], [2.68, 8.81, 3.97], [4.86, 0.58, 6.92], [2.08, 3.33, 6.4], [6.09, 8.11, 5.62], [5.04, 5.68, 7.43], [9.25, 0.14, 0.92], [9.1, 7.85, 3.06], [9.54, 6.3, 10.85], [4.35, 7.96, 1.74], [8.69, 6.17, 7.35], [3.68, 8.91, 8.42], [1.11, 10.63, 6.07], [6.8, 0.53, 9.58], [1.66, 0.6, 8.81], [8.23, 10.3, 5.86], [0.76, 5.95, 8.12], [10.9, 4.77, 4.53], [9.18, 9.24, 8.53], [10.02, 1.29, 7.55], [1.09, 10.69, 2.08], [7.18, 3.11, 7.44], [8.75, 1.98, 3.77], [6.13, 10.27, 3.45], [2.88, 1.59, 3.72], [5.78, 1.98, 1.97], [3.17, 4.88, 2.26], [9.5, 3.2, 10.14], [0.38, 2.91, 2.21], [4.61, 3.11, 10.16], [4.12, 10.39, 0.02]], "O": [[4.78, 8.59, 3.87], [1.6, 7.05, 0.45], [8.5, 4.58, 0.26], [5.32, 0.97, 0.13], [10.5, 7.38, 7.2], [10.4, 6.9, 4.43], [5.94, 9.37, 1.38], [8.82, 4.99, 5.53], [10.32, 1.02, 2.48], [11.02, 10.42, 8.05], [3.91, 4.47, 6.24], [2.43, 10.06, 9.88], [9.94, 5.4, 8.97], [7.76, 9.77, 10.19], [0.86, 5.03, 6.27], [2.92, 10.56, 7.23], [5.13, 10.5, 8.77], [6.19, 5.99, 5.28], [7.0, 5.11, 7.86], [2.76, 6.96, 2.88], [0.23, 2.0, 9.53], [1.64, 8.4, 5.76], [2.12, 7.36, 8.9], [6.06, 10.3, 5.72], [8.41, 1.45, 10.66], [1.06, 5.18, 2.67], [6.93, 3.61, 3.83], [0.05, 10.35, 0.33], [0.2, 3.77, 0.26], [7.47, 7.1, 0.14], [9.18, 1.1, 5.55], [7.68, 8.92, 4.24], [7.93, 8.18, 7.08], [9.74, 3.68, 3.21], [10.27, 6.84, 1.65], [3.58, 1.86, 5.74], [0.73, 8.59, 2.87], [7.69, 6.18, 2.91], [10.28, 9.61, 5.42], [1.33, 3.04, 4.29], [6.34, 1.98, 5.99], [4.63, 5.07, 9.35], [4.29, 8.2, 10.54], [2.82, 4.25, 0.21], [8.63, 9.28, 1.61], [8.27, 11.05, 7.9], [4.16, 3.33, 3.13], [4.76, 5.99, 1.31], [1.89, 10.79, 4.14], [3.06, 9.7, 1.73], [7.46, 0.8, 2.61], [4.76, 0.74, 3.26], [4.7, 7.68, 7.1], [1.78, 4.23, 8.71], [2.83, 2.02, 9.86], [1.96, 1.58, 1.82], [5.78, 2.16, 8.65], [5.88, 3.53, 0.7], [9.05, 2.97, 8.11], [10.12, 8.05, 9.89], [0.98, 1.56, 6.9]]}}, "density": {"method": "The volume that VASP's r²SCAN+rVV10 gave after the learned potential's quench.", "known_error": "It was 4% from the measured density (root mean square) in 45 oxide glasses and dense films.", "g_per_cm3": 6.45}, "thermal_conductivity": {"method": "Calculated by the harmonic theory of Allen and Feldman, in r²SCAN+rVV10 without spin, by our plane-wave PAW DFT code. That relaxed the cell's atoms again at its volume, to 0.003 eV/Å, and found its force constants by perturbation theory, at 500 eV and Γ. They were interpolated to 4×4×4 wavevectors, with the long-ranged forces of the Born charges. A mode's diffusivity sums its couplings to the others by the heat flux, and we gave that sum's delta function a Gaussian's standard deviation of 0.98 meV, which is four spacings of the lower half of the modes. The modes have Bose–Einstein statistics, and the structure is frozen at every temperature. Anharmonicity, the long free paths of sound waves, any electrons' heat and a film's interfaces are left out.", "known_error": "It usually reads low, and it failed its check on films. For about 55 bulk oxide glasses at room temperature, it gave a median 0.8 of the measured value, and 0.65 to 1.1 for eight in ten. About a quarter of those were measured as diffusivities, which we multiplied by our own heat capacities. For 19 oxide and nitride films the median was 0.8 too, but that range was 0.5 to 1.6, and it predicted the changes between one laboratory's films no better than assuming none. In–Zn and In–Ga–Zn oxides read 0.45 to 0.75, and no oxide of Hf or Zr could be checked. Other temperatures are nearly unchecked, and the cold values can be much lower still, as Si₃N₄'s was at 100 K.", "at_300_k_w_per_m_k": 0.731, "along_x_y_and_z_at_300_k_w_per_m_k": [0.76, 0.764, 0.67], "by_temperature_w_per_m_k": {"100 K": 0.423, "150 K": 0.55, "200 K": 0.635, "250 K": 0.692, "300 K": 0.731, "400 K": 0.778, "500 K": 0.803, "600 K": 0.818}}, "dielectric_response": {"method": "Perturbation theory in r²SCAN+rVV10 by our DFT code, on a shifted 2×2×2 mesh, with the ions' part from the harmonic modes at Γ. One soft mode can dominate that part in a cell.", "known_error": "These weren't themselves checked against measurements. In 356 oxide cells both constants were a median 2% above those of a method in VASP, whose static constant erred by about 25% against measured oxides. That one was 1.6 to 1.8 times too high for five of nine films with much La or Zr, and only 0.4 to 0.6 of the four highest measured constants, those of Nb₂O₅, SrTa₂O₆, LaLuO₃ and a bismuth borate.", "electronic_dielectric_constant": 4.24, "static_dielectric_constant": 14.1, "mean_born_charges_e": {"Ge": 3.42, "In": 3.26, "O": -2.09}}, "notes_on_the_results": {"remarks": ["1 of the 6 melts showed Bragg peaks at first, and ended amorphous only when cooled again, faster."]}, "run_times": ["r²SCAN+rVV10 relaxation, perturbation theory with a field and Allen–Feldman sums in our DFT code (100 atoms): 804 s on 16 vCPUs (AMD EPYC)."]}